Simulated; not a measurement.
{"formula": "NaAuO2", "space_group": "Cmcm", "property": "phonon spectrum", "method": {"name": "harmonic phonons by finite displacements in r²SCAN", "program": "The DFT code for the forces and phonopy 4.13 for the interpolation, with our own scripts for the force constants and sums", "known_error": "In our tests of r²SCAN on insulators without moments, the highest optical frequency at Γ, without any longitudinal shift, was typically 1.3% from the measured one (91 crystals) and the entropy at 298 K 1.2% (62), with nine in ten within about 6 and 4%, but one soft polar mode was 30% too low."}, "notes": ["The force constants are from frozen waves at 12 distinct wavevectors, on a superlattice that is at least 11 Å across.", "The LO–TO splitting is from Born charges and ε∞ found by perturbation theory with r²SCAN.", "The optical frequencies at Γ are without the shift of the longitudinal modes.", "The sums over the modes are given whether or not the crystal survives to each temperature, and leave out anharmonicity and thermal expansion.", "An instability between the calculated wavevectors could be missed, as could a weak one to a uniform strain.", "The Debye temperature is that of a Debye spectrum with the same mean frequency, and can lie far from the usual one, which rests on the sound waves.", "A negative frequency is an imaginary one.", "Wavevectors q are in the reciprocal axes of the conventional cell. After ≡ comes the shortest equivalent one.", "The values leave out spin–orbit coupling.", "The remaining notes are on the crystal's structure and ground state.", "A real form can lie above another if it is made at high pressure or temperature. DFT can also misrank two forms, as r²SCAN puts rutile above anatase, and hcp Co above bcc.", "In our tests on compounds of Rh, Ir, Pd, Pt or Au with oxygen or a halogen, the gap in r²SCAN was typically 30 to 50% narrower than HSE06's, which may itself be too wide."], "caution": "Some of these results are doubtful; see the notes after them.", "values": {"has_imaginary_modes": false, "highest_frequency_cm-1": 690, "optical_frequencies_at_gamma_cm-1": [77, 94, 96, 120, 130, 154, 161, 181, 205, 221, 258, 281, 283, 498, 531, 543, 557, 582, 584, 598, 613], "highest_longitudinal_frequency_at_gamma_cm-1": 690, "frequencies_at_zone_boundary_cm-1": {"q = (0, 0, 1/2)": [19, 19, 77, 77, 132, 132, 157, 157, 169, 169, 213, 213, 217, 217, 221, 221, 521, 521, 564, 564, 592, 592, 658, 658], "q = (1/2, 1/2, 0)": [22, 46, 74, 96, 144, 146, 152, 170, 178, 180, 196, 207, 222, 253, 312, 315, 502, 532, 542, 554, 569, 578, 589, 608], "q = (1, 0, 1/2) ≡ (0, 1, 1/2)": [29, 29, 99, 99, 132, 132, 158, 158, 161, 161, 214, 214, 221, 221, 222, 222, 542, 542, 555, 555, 579, 579, 632, 632], "q = (1, 0, 0) ≡ (0, 1, 0)": [30, 31, 62, 85, 90, 95, 113, 144, 154, 162, 193, 205, 254, 257, 278, 285, 510, 544, 544, 556, 572, 584, 602, 643], "q = (1/2, 1/2, 1/2)": [64, 64, 91, 91, 132, 132, 162, 162, 194, 194, 205, 205, 259, 259, 260, 260, 527, 527, 557, 557, 573, 573, 621, 621]}, "dispersion_cm-1": {"(ζ, 0, 0)": {"ζ = 0": [0, 0, 0, 77, 93, 96, 120, 154, 161, 161, 181, 205, 221, 258, 281, 315, 498, 531, 543, 557, 582, 584, 598, 613], "ζ = 1/4*": [13, 28, 45, 96, 126, 130, 151, 152, 171, 175, 179, 205, 213, 256, 298, 318, 499, 530, 542, 556, 577, 584, 590, 609], "ζ = 1/2*": [22, 59, 60, 96, 144, 147, 154, 169, 171, 190, 198, 209, 214, 253, 312, 316, 502, 532, 542, 554, 570, 578, 589, 608], "ζ = 3/4*": [28, 53, 76, 95, 121, 124, 137, 153, 175, 177, 180, 206, 225, 254, 297, 304, 508, 539, 543, 554, 572, 572, 598, 627], "ζ = 1": [30, 31, 62, 85, 90, 95, 113, 144, 154, 162, 193, 205, 254, 257, 278, 285, 510, 544, 544, 556, 572, 584, 602, 643]}, "(0, ζ, 0)": {"ζ = 0": [0, 0, 0, 77, 93, 96, 120, 130, 154, 161, 181, 205, 258, 270, 281, 283, 498, 531, 543, 557, 582, 598, 608, 643], "ζ = 1/4*": [9, 11, 31, 79, 89, 95, 119, 134, 155, 159, 183, 205, 257, 269, 280, 283, 499, 532, 543, 557, 582, 595, 607, 643], "ζ = 1/2*": [18, 21, 58, 79, 84, 95, 117, 141, 155, 158, 187, 205, 256, 264, 279, 284, 503, 537, 543, 556, 582, 586, 605, 643], "ζ = 3/4*": [26, 28, 68, 78, 88, 95, 114, 144, 154, 161, 191, 205, 255, 259, 278, 285, 508, 542, 543, 556, 576, 583, 603, 643], "ζ = 1": [30, 31, 62, 85, 90, 95, 113, 144, 154, 162, 193, 205, 254, 257, 278, 285, 510, 544, 544, 556, 572, 584, 602, 643]}, "(0, 0, ζ)": {"ζ = 0": [0, 0, 0, 77, 93, 96, 130, 131, 154, 161, 181, 205, 221, 258, 281, 283, 501, 531, 543, 582, 584, 598, 613, 690], "ζ = 1/8*": [-9, 5, 43, 59, 102, 119, 131, 133, 149, 163, 180, 205, 220, 251, 276, 279, 500, 535, 544, 581, 583, 598, 617, 688], "ζ = 1/4*": [9, 14, 41, 85, 119, 130, 131, 143, 152, 172, 175, 207, 218, 232, 264, 266, 502, 543, 545, 574, 586, 596, 628, 682], "ζ = 3/8*": [14, 28, 44, 107, 126, 129, 132, 151, 167, 186, 193, 202, 210, 217, 243, 247, 509, 535, 555, 569, 589, 594, 643, 671], "ζ = 1/2": [19, 19, 77, 77, 132, 132, 157, 157, 169, 169, 213, 213, 217, 217, 221, 221, 521, 521, 564, 564, 592, 592, 658, 658]}}, "density_of_states": {"bin_width_cm-1": 40, "percent_of_modes": [3, 9, 6, 13, 12, 12, 6, 4, 0, 0, 0, 0, 3, 11, 12, 6, 1, 0]}, "mean_frequency_cm-1": 298, "mean_frequency_by_element_cm-1": {"Na": 173, "Au": 148, "O": 435}, "debye_temperature_of_the_mean_frequency_K": 571, "widest_gap_cm-1": 179, "branch_groups": [{"branches": 16, "range_cm-1": [0, 319], "kinetic_energy_percent": {"Na": 37, "Au": 35, "O": 28}}, {"branches": 8, "range_cm-1": [498, 690], "kinetic_energy_percent": {"O": 94}}], "zero_point_energy_meV_per_atom": 55.4, "vibrational_free_energy_meV_per_atom": {"50 K": 55, "100 K": 52, "200 K": 37, "298 K": 15, "600 K": -93, "1000 K": -291}, "vibrational_entropy_J_per_K_mol_atoms": {"50 K": 3.2, "100 K": 8.7, "200 K": 18.4, "298 K": 25.9, "600 K": 41.3, "1000 K": 53.6}, "isochoric_heat_capacity_J_per_K_mol_atoms": {"50 K": 5.2, "100 K": 10.9, "200 K": 17.0, "298 K": 20.3, "600 K": 23.5, "1000 K": 24.4}, "isochoric_specific_heat_at_298_K_J_per_g_K": 0.322, "mean_on_site_force_constant_N_per_m": {"Na": 43, "Au": 483, "O": 210}, "rms_displacement_along_one_axis_at_298_K_Å": null, "rms_displacement_along_one_axis_at_0_K_Å": null, "rms_displacement_by_axis_at_298_K_Å": null}, "structure": {"cell": {"a": 3.549, "b": 11.238, "c": 5.885}, "sites": [["Na", "4c", 0, 0.2163, 0.25], ["Au", "4c", 0, 0.4967, 0.25], ["O", "8f", 0, 0.3786, 0.5069]], "relaxed_in": "r²SCAN", "starting_structure": "a calculated one from the Materials Project"}, "ground_state": {"method": "r²SCAN", "program": "dft", "energy_above_hull_meV_per_atom": 51, "magnetic_order": "none"}, "notes_on_the_results": {"notes": ["No mode is imaginary at the wavevectors that were calculated. Between them the interpolation dips to 9i cm⁻¹ in a few modes, which is probably its own error. Calculated directly at q = (0, 0, 1/6), where it gave 9i, the lowest mode is 5 cm⁻¹.", "The zone's boundary is listed only where a wave doubles the cell. The softest mode there has 74% of its kinetic energy on Au and 20% on O, and moves the atoms mostly along a. O moves furthest.", "The displacements are unsettled and may be far off, and the sums at 50 to 200 K are less sure than the rest, since they rest on the longest waves, which the interpolation makes too soft.", "The dispersion's lines are in the reciprocal axes of the conventional cell, and run from Γ up to the wave that doubles the primitive cell. A point with * is interpolated, which is least sure for the lowest branches, and can make a real mode imaginary. At ζ = 0 the longitudinal modes have their shift for that direction. Here the interpolation may well make the lowest modes too soft.", "The remaining notes are on the crystal's structure and ground state.", "The crystal lies 51 meV per atom above another structure of this formula, one built by analogy with a form of NaAuSe₂, in space group P2_1/c."]}, "run_times": {"this_property": ["r²SCAN single point, 10 runs (8 atoms): from 8 s to 22 s (both of those: 192 k-points) on 4 vCPUs (AMD EPYC), summing to 2.9 min.", "r²SCAN single point, 60 runs: from 10 s (16 atoms, 96 k-points) to 48 s (48 atoms, 32 k-points) on 16 vCPUs (AMD EPYC), summing to 26 min.", "r²SCAN DFPT permittivity and Born charges with their ground state (8 atoms, 144 k-points, further k-points of its own for the field's response): 15 s on 16 vCPUs (AMD EPYC).", "phonopy, phonon spectrum and thermal properties from given force constants (8 atoms): 2 s on 4 vCPUs (Intel Xeon).", "phonopy, phonon density of states from given force constants (8 atoms): 2 s on 4 vCPUs (Intel Xeon).", "phonopy, phonon dispersion from given force constants (8 atoms): 1 s on 4 vCPUs (Intel Xeon).", "Together these used 7.2 vCPU-hours."]}}